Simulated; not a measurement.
{"material": "amorphous SiO₂/largely crystalline HfO₂ with an oxide layer of 75% Lu and 25% Ho", "family": "dipole layers between amorphous silica and largely crystalline hafnia", "design": {"dopant": "Ho", "codopant": "Lu", "share": 75}, "added_cations_1e14_per_cm2": {"Ho": 1.81, "Lu": 5.44}, "method": "Learned potentials made this structure. NEP89 quenched the two films, and PET-MAD relaxed them, and then, with every mass set to 25 u, melted the middle of the stack at 5000 K, held it at 3200 K for 4.5 ps, cooled it to 1400 K in 9 ps and then to 100 K, and relaxed it. r²SCAN in our DFT code at 500 eV (PAW, Γ point, dipole correction) then relaxed it for up to 12 steps, towards 0.12 eV/Å. Atoms tagged 0 stayed where the potentials put them, and those tagged 2 moved as one body. The undoped stacks' and crystalline oxides' values were calculated beforehand in our DFT code, with the same PAW files. A threshold shift is the vacuum step of a blank, which is the same stack with a layer of HfO₂, less this stack's. The learned potential is poor for open 4f shells, so it melted Y in place of Ho, and only the DFT relaxation tells the two apart. There Ho is trivalent, with its 4f electrons held in the core, so their levels are left out of the gap.", "check_against_measurements": "This method missed its check: for six elements, differences between mean shifts were 0.32 V off, where 0.25 was allowed and predicting no change gives 0.44. That supports a large change's direction, and not its size. The other quantities are unchecked. No measured shift was compared for Ho. No measured shift was compared for Lu.", "limits": "There is no silicon channel, gate metal or fixed charge, and the layer was put at the interface by hand. The potentials have no explicit long-range electrostatics. PET-MAD's energies favour large dipoles more than r²SCAN's do, so it probably exaggerates differences between layers. The slab's free faces can set its gap. The melt's height is fixed by an assumed volume for each oxide, which the added thickness mostly repeats.", "note": "This is one small glass. Its step scatters from glass to glass by 0.6 to 1.2 V, depending on the layer, so only the mean of many is a prediction. A state's shares are as our DFT code divides it among the atoms, and another division would give other shares.", "caution": "Some of these results are doubtful; see the notes after them.", "zero_of_the_shifts": "The blank only adds HfO₂ to HfO₂, which should shift nothing, yet its vacuum step lies 0.26 ± 0.05 V from that of the stack with no layer, for an unknown cause. So the zero of these shifts is unsure by about that much, and those from the blank were mostly more negative than the measured ones. This layer's mean shift is negative from the blank and positive from the stack with no layer, so the calculation doesn't show which way it moves a threshold.", "threshold_shift_of_all_cells_V": {"mean": -0.136, "standard_error": 0.077, "cells": 128, "mean_from_the_stack_with_no_layer": 0.129}, "r2SCAN": {"vacuum_step_hafnia_less_silica_eV": -2.092, "slab_gap_eV": 3.687, "highest_filled_state_shares": {"O": 0.92, "Si": 0.03, "Hf": 0.0, "Lu": 0.05, "Ho": 0.0}, "lowest_empty_state_shares": {"O": 0.44, "Si": 0.0, "Hf": 0.55, "Lu": 0.0, "Ho": 0.0}, "threshold_shift_V": 0.543, "largest_force_left_eV_per_angstrom": 0.114, "dopants": {"Ho": {"effective_coordination_number": 4.21, "oxygen_bond_angstrom": 2.206, "share_of_its_oxygens_on_Si": 0.5, "share_of_its_oxygens_on_Hf": 0.5}, "Lu": {"effective_coordination_number": 4.85, "oxygen_bond_angstrom": 2.216, "share_of_its_oxygens_on_Si": 0.58, "share_of_its_oxygens_on_Hf": 0.5}}, "Si_O_Si_bridges": 40, "oxygens_on_one_Si": 16, "O_O_bonds": 0}, "structure_from_the_learned_potentials": {"cell_angstrom": [10.5, 10.5, 29.0], "elements": "O O Si O O O O O O O Si O O O Si Si O O Si Si O O Si Si O O Si O Si Si O Si Si Si Si Si O Si Si O Si O Si O O O O O Si O O O O O O Si O O O O O O O Si O O Si O O O O O Hf O O Hf O O O O O Hf Hf Hf O Hf O O O O Hf O O O Hf O O Hf Hf O O O O O O O Hf O O O Hf Hf Hf O O O O O O O O Hf O O O Hf Hf Hf O Hf O Hf O O Hf O O O O Hf Hf Hf O O O Lu O O O Ho O O Lu Lu O O Lu O O Ho O O Lu Lu", "tags": "01011101001011010000100101111100011100000000010100001111011111011111100021121221221111222221221111221121121221112112212122112112122221121122122111111111111111111111", "positions_angstrom": [[8.918, 8.432, 8.275], [0.492, 8.524, 12.445], [9.775, 1.052, 7.041], [5.2, 0.333, 10.913], [8.961, 8.864, 10.909], [6.793, 9.81, 14.216], [4.837, 8.443, 7.873], [7.022, 2.678, 16.204], [6.283, 1.078, 8.489], [0.777, 1.049, 6.454], [2.074, 5.193, 15.346], [5.702, 6.305, 5.444], [0.467, 0.109, 10.882], [5.034, 6.705, 9.89], [7.134, 6.383, 6.317], [10.056, 9.611, 11.783], [3.78, 4.45, 5.19], [2.109, 9.531, 5.329], [1.842, 8.138, 6.17], [5.511, 2.351, 7.843], [3.602, 8.884, 15.73], [2.535, 3.349, 7.143], [4.111, 5.93, 5.84], [8.31, 4.953, 10.246], [6.579, 3.515, 7.62], [6.849, 9.153, 9.646], [0.415, 1.372, 9.878], [10.224, 3.128, 13.391], [6.91, 3.118, 14.673], [8.196, 8.17, 9.69], [4.159, 5.885, 7.464], [8.142, 3.76, 7.342], [2.794, 3.078, 8.712], [0.033, 3.688, 11.88], [2.984, 4.401, 11.286], [7.939, 0.377, 13.934], [8.94, 2.442, 6.742], [2.239, 0.499, 6.027], [9.228, 8.556, 6.684], [8.087, 7.658, 5.915], [5.133, 6.892, 8.307], [8.111, 5.044, 6.317], [3.501, 2.99, 5.879], [4.367, 2.756, 8.912], [4.866, 2.257, 6.369], [10.326, 2.558, 10.764], [2.849, 6.98, 5.521], [7.014, 4.26, 10.871], [3.508, 9.333, 8.202], [3.264, 0.193, 7.308], [6.653, 6.576, 7.859], [2.259, 8.384, 7.739], [8.112, 6.58, 10.005], [3.376, 5.945, 11.736], [4.147, 3.389, 11.682], [3.896, 9.891, 11.244], [0.204, 7.961, 6.227], [2.596, 4.363, 9.676], [7.495, 1.187, 10.765], [7.209, 8.104, 18.772], [5.877, 6.536, 12.531], [1.575, 4.126, 12.016], [8.663, 4.085, 8.853], [6.564, 0.244, 9.903], [3.295, 9.653, 9.752], [9.539, 4.875, 11.363], [4.723, 6.827, 11.473], [1.849, 1.862, 9.264], [5.468, 3.918, 14.589], [9.102, 10.183, 6.432], [2.8, 1.732, 5.096], [9.939, 0.973, 8.661], [10.296, 8.043, 23.477], [4.887, 10.425, 20.19], [8.545, 4.959, 20.31], [6.795, 2.796, 23.48], [1.883, 5.459, 20.147], [1.548, 4.089, 23.851], [3.296, 1.32, 22.09], [4.299, 7.854, 18.882], [10.294, 9.295, 21.894], [3.296, 2.794, 23.477], [1.064, 2.964, 17.315], [10.485, 9.88, 19.589], [2.387, 3.557, 15.487], [0.863, 6.358, 18.497], [8.546, 1.65, 23.904], [3.296, 6.571, 22.092], [6.797, 6.57, 22.091], [8.544, 9.339, 23.852], [8.546, 5.458, 22.379], [8.571, 10.432, 20.183], [10.297, 6.573, 22.088], [1.545, 1.648, 23.902], [4.428, 1.22, 18.498], [5.896, 7.465, 16.254], [1.122, 9.778, 14.749], [9.714, 3.239, 20.001], [3.296, 8.044, 23.479], [5.045, 1.648, 23.903], [1.634, 0.148, 20.325], [10.481, 9.657, 17.671], [10.295, 1.322, 22.091], [3.556, 5.888, 15.348], [1.978, 7.59, 17.25], [5.046, 6.898, 23.904], [3.983, 7.128, 17.033], [6.795, 9.294, 21.895], [10.295, 4.045, 21.897], [7.964, 2.664, 19.207], [6.779, 9.665, 19.693], [1.72, 9.68, 16.616], [6.797, 8.043, 23.478], [9.231, 0.074, 12.936], [1.132, 5.163, 16.734], [5.042, 4.089, 23.852], [8.542, 4.09, 23.854], [9.544, 6.788, 18.142], [6.796, 1.321, 22.092], [5.17, 2.901, 19.366], [8.548, 6.898, 23.904], [5.046, 0.208, 22.379], [1.208, 8.156, 19.695], [0.205, 4.258, 18.74], [3.295, 4.044, 21.894], [3.497, 4.338, 19.649], [6.741, 4.251, 19.665], [1.544, 0.208, 22.376], [5.095, 5.337, 20.311], [5.045, 5.458, 22.379], [5.045, 9.338, 23.852], [8.544, 0.209, 22.379], [6.795, 4.043, 21.896], [9.9, 2.988, 16.138], [3.051, 9.012, 19.834], [1.544, 9.339, 23.85], [10.366, 1.71, 18.732], [2.87, 2.739, 18.395], [3.296, 9.293, 21.894], [10.296, 2.794, 23.48], [7.723, 6.761, 17.378], [1.545, 5.459, 22.379], [1.544, 6.898, 23.904], [1.4, 1.202, 16.394], [4.565, 1.415, 16.537], [8.472, 1.62, 17.313], [7.811, 4.301, 14.055], [2.97, 10.368, 12.439], [8.288, 6.356, 15.492], [5.52, 9.873, 15.926], [8.78, 0.69, 15.307], [1.07, 5.799, 14.269], [6.397, 5.996, 14.414], [0.226, 1.305, 14.572], [3.818, 5.202, 17.85], [6.411, 0.248, 17.997], [9.724, 4.807, 14.879], [3.07, 10.217, 18.191], [4.22, 8.36, 11.815], [2.285, 8.496, 13.43], [6.808, 5.134, 17.903], [7.063, 1.834, 13.599], [4.34, 3.559, 16.347], [6.093, 2.614, 11.592]]}, "structure_after_r2SCAN": {"cell_angstrom": [10.5, 10.5, 29.0], "elements": "O O Si O O O O O O O Si O O O Si Si O O Si Si O O Si Si O O Si O Si Si O Si Si Si Si Si O Si Si O Si O Si O O O O O Si O O O O O O Si O O O O O O O Si O O Si O O O O O Hf O O Hf O O O O O Hf Hf Hf O Hf O O O O Hf O O O Hf O O Hf Hf O O O O O O O Hf O O O Hf Hf Hf O O O O O O O O Hf O O O Hf Hf Hf O Hf O Hf O O Hf O O O O Hf Hf Hf O O O Lu O O O Ho O O Lu Lu O O Lu O O Ho O O Lu Lu", "tags": "01011101001011010000100101111100011100000000010100001111011111011111100021121221221111222221221111221121121221112112212122112112122221121122122111111111111111111111", "positions_angstrom": [[8.918, 8.432, 8.275], [0.482, 8.552, 12.472], [9.775, 1.052, 7.041], [5.195, 0.338, 10.902], [8.974, 8.89, 10.918], [6.936, 10.239, 14.04], [4.837, 8.443, 7.873], [7.292, 3.096, 16.032], [6.283, 1.078, 8.489], [0.777, 1.049, 6.454], [2.553, 5.56, 15.25], [5.702, 6.305, 5.444], [0.558, 0.033, 10.769], [5.048, 6.729, 9.88], [7.134, 6.383, 6.317], [10.11, 9.643, 11.73], [3.78, 4.45, 5.19], [2.109, 9.531, 5.329], [1.842, 8.138, 6.17], [5.511, 2.351, 7.843], [3.97, 9.315, 15.7], [2.535, 3.349, 7.143], [4.111, 5.93, 5.84], [8.303, 4.982, 10.214], [6.579, 3.515, 7.62], [6.856, 9.163, 9.658], [0.441, 1.358, 9.859], [10.388, 3.307, 13.389], [7.26, 3.543, 14.484], [8.203, 8.194, 9.694], [4.159, 5.885, 7.464], [8.142, 3.76, 7.342], [2.794, 3.078, 8.712], [0.091, 3.753, 11.826], [3.038, 4.436, 11.25], [8.148, 0.729, 13.778], [8.94, 2.442, 6.742], [2.239, 0.499, 6.027], [9.228, 8.556, 6.684], [8.087, 7.658, 5.915], [5.133, 6.892, 8.307], [8.111, 5.044, 6.317], [3.501, 2.99, 5.879], [4.367, 2.756, 8.912], [4.866, 2.257, 6.369], [10.399, 2.495, 10.849], [2.849, 6.98, 5.521], [6.994, 4.326, 10.861], [3.508, 9.333, 8.202], [3.264, 0.193, 7.308], [6.653, 6.576, 7.859], [2.259, 8.384, 7.739], [8.128, 6.605, 10.002], [3.562, 5.905, 11.775], [4.087, 3.32, 11.673], [3.869, 9.928, 11.222], [0.204, 7.961, 6.227], [2.639, 4.397, 9.645], [7.494, 1.19, 10.779], [7.692, 8.562, 18.569], [6.065, 6.815, 12.408], [1.589, 4.305, 11.93], [8.663, 4.085, 8.853], [6.564, 0.25, 9.906], [3.28, 9.673, 9.738], [9.567, 4.877, 11.272], [4.798, 6.902, 11.456], [1.858, 1.872, 9.257], [5.822, 4.34, 14.408], [9.102, 10.183, 6.432], [2.8, 1.732, 5.096], [9.939, 0.973, 8.661], [10.652, 8.492, 23.294], [5.242, 10.913, 20.028], [8.909, 5.399, 20.12], [7.152, 3.244, 23.296], [2.232, 5.919, 20.009], [1.905, 4.537, 23.668], [3.652, 1.769, 21.907], [4.735, 8.368, 18.72], [10.65, 9.743, 21.71], [3.652, 3.243, 23.294], [1.48, 3.334, 17.106], [10.808, 10.406, 19.393], [2.922, 3.96, 15.505], [1.237, 6.749, 18.331], [8.902, 2.098, 23.721], [3.652, 7.02, 21.909], [7.153, 7.019, 21.908], [8.901, 9.787, 23.668], [8.902, 5.907, 22.196], [8.882, 10.884, 20.012], [10.653, 7.021, 21.905], [1.901, 2.096, 23.719], [4.698, 1.648, 18.371], [6.289, 7.92, 16.082], [1.337, 9.916, 14.67], [10.076, 3.659, 19.821], [3.652, 8.493, 23.296], [5.402, 2.097, 23.72], [2.008, 0.575, 20.159], [10.805, 10.024, 17.514], [10.652, 1.77, 21.908], [3.991, 6.341, 15.221], [2.351, 7.958, 17.087], [5.403, 7.347, 23.72], [4.382, 7.582, 16.891], [7.151, 9.742, 21.712], [10.651, 4.494, 21.714], [8.318, 3.152, 18.988], [7.115, 10.076, 19.497], [2.056, 10.019, 16.479], [7.154, 8.492, 23.295], [9.408, 0.255, 12.824], [1.472, 5.538, 16.537], [5.398, 4.538, 23.669], [8.899, 4.539, 23.67], [9.91, 7.067, 17.951], [7.152, 1.77, 21.909], [5.545, 3.446, 18.872], [8.904, 7.346, 23.721], [5.402, 0.656, 22.196], [1.554, 8.584, 19.492], [0.66, 4.603, 18.6], [3.652, 4.493, 21.71], [3.811, 4.762, 19.485], [7.104, 4.738, 19.437], [1.901, 0.657, 22.193], [5.444, 5.739, 20.141], [5.402, 5.907, 22.196], [5.401, 9.787, 23.669], [8.901, 0.658, 22.195], [7.152, 4.492, 21.712], [10.198, 3.417, 16.121], [3.365, 9.427, 19.672], [1.9, 9.787, 23.666], [10.682, 2.039, 18.62], [3.109, 3.07, 18.445], [3.652, 9.741, 21.711], [10.652, 3.243, 23.296], [8.116, 7.212, 17.158], [1.901, 5.907, 22.196], [1.901, 7.347, 23.721], [1.689, 1.55, 16.145], [4.86, 1.836, 16.428], [8.779, 2.038, 17.152], [8.202, 4.731, 13.982], [2.935, 10.409, 12.403], [8.725, 6.819, 15.299], [5.841, 10.326, 15.84], [9.0, 1.032, 15.157], [1.57, 6.179, 14.132], [6.756, 6.426, 14.266], [0.494, 1.43, 14.369], [4.08, 5.651, 17.724], [6.775, 0.668, 17.821], [10.14, 5.192, 14.788], [3.371, 10.635, 18.043], [4.147, 8.381, 11.792], [2.305, 8.474, 13.376], [7.106, 5.601, 17.65], [7.368, 2.232, 13.449], [4.978, 3.992, 16.342], [6.069, 2.651, 11.528]]}, "notes_on_the_results": {"known_limit": "Where our DFT code holds a lanthanide's 4f shell in the core, it uses pslibrary's PAW files with an added f projector. That projector was set by agreement with VASP, so a repeat in VASP isn't wholly independent. "}, "run_times": ["melt and quench of 2 cells with the learned potential PET-MAD, 64 runs (164 atoms): 2,231 to 6,120 s each on 4 vCPUs (AMD EPYC, Intel Xeon).", "r²SCAN relaxation in our DFT code, 128 runs (164 atoms): 119 to 1,340 s each on 16 vCPUs (AMD EPYC, Intel Xeon).", "HSE06 single point in our DFT code, 4 runs (164 atoms): 562 to 1,025 s each on 16 vCPUs (AMD EPYC, Intel Xeon)."]}